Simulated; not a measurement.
{"formula": "BaSi2O5", "space_group": "C2/c", "property": "relaxed structure and formation energy", "method": {"name": "r²SCAN", "program": "dft", "known_error": "On oxides and halides in our tests, it missed measured formation enthalpies by 0.07 eV per atom and volumes by 1% on average. Its competing phases and elements may have used one too. Put on one zero, their energies agreed within 0.13 meV per atom in nine of ten, but about one magnetic run in fifty ended in another state."}, "notes": ["A learned potential took the relaxation's first steps, and DFT finished it. No distortion of lower symmetry was looked for, except any that an order of spins or orbitals brings, so the crystal may be unstable against one.", "The hull is built from a list of measured and predicted phases of these elements, in the same method. Most of those were relaxed by a learned potential and then loosely by DFT, which in a few left the potential's cell as it was.", "A label such as Ba1 counts that element's sites, in the structure's order.", "The formation energy is relative to bcc Ba, diamond Si and O₂ molecules.", "The gap in r²SCAN is typically 20 to 30% too narrow, by our tests."], "values": {"formation_energy_eV_per_atom": -3.17, "energy_above_hull_meV_per_atom": 0, "cohesive_energy_eV_per_atom": 6.37, "band_gap_eV": 5.47, "gap_is_direct": true, "least_direct_gap_eV": 5.47, "density_g_per_cm3": 3.72, "volume_Å3_per_atom": 15.26, "magnetic_order": "none", "dimensions_of_bonding": 3, "is_polar": false, "nearest_neighbours_Å": {"Si–O": 1.58, "Ba–O": 2.69}, "neighbours": {"Ba1": "8 O at 2.75 to 3.00 Å [distorted BaO₈ cube; 2 more O at 3.58 Å]", "Ba2": "9 O at 2.69 to 3.18 Å", "Si1, Si2 and Si3": "4 O at 1.58 to 1.65 Å [SiO₄ tetrahedron, angles 103 to 120°]", "O1": "2 Si at 1.64 Å (139° apart)", "O2 and O7": "1 Si at 1.58 Å and 3 Ba at 2.69 to 3.07 Å", "O3, O5, O6 and O8": "2 Si at 1.63 to 1.65 Å (129 to 143° apart) and 1 Ba at 2.82 to 2.94 Å", "O4": "1 Si at 1.58 Å and 3 Ba (1 at 2.76, 1 at 2.79 and 1 at 3.18 Å)"}, "shortest_distances_of_other_pairs_Å": {"Si–Si": 2.97, "Ba–Si": 3.48}, "lowest_mixture_of_other_formulas": [{"formula": "Ba2Si3O8", "space_group": "P2_1/c", "share_of_atoms": 0.812, "formation_energy_eV_per_atom": -3.201, "structure_is_from": "the Materials Project"}, {"formula": "SiO2", "space_group": "P3_221", "share_of_atoms": 0.188, "formation_energy_eV_per_atom": -3.021, "structure_is_from": "the Materials Project"}], "energy_above_that_mixture_meV_per_atom": -3}, "measured": ["Measured at an unlisted temperature: a = 23.195 Å, b = 4.658 Å, c = 13.613 Å and β = 97.57° (Zeitschrift für Kristallographie 153, 33, 1980; COD 8103557). The relaxed volume is 0.5% larger. In the measured cell, the relaxed fractional coordinates put every atom within 0.04 Å of its measured place.", "The measured melting point is 1693 K (quoted by Kracek, Geological Survey Bulletin 1144-D, 1963).", "Measured on BaSi2O5 (phase not stated): density 3.7 g/cm³ (orthorhombic).", "Measured on BaSi2O5 (sanbornite (β, orthorhombic), Pnma): density 3.7 g/cm³.", "Measured on BaSi2O5 (Pnma): formation enthalpy -585.5 kcal/mol (298 K).", "Measured on BaSi2O5 (Pnma): formation enthalpy -2553 kJ/mol, or -3.307 eV/atom (298 K, calorimetry).", "Measured: volume 15.19 Å³/atom (diffraction)."], "structure": {"cell": {"a": 23.231, "b": 4.657, "c": 13.655, "beta": 97.53}, "sites": [["Ba", "4a", 0, 0, 0], ["Ba", "8f", 0.1638, 0.4523, 0.4362], ["Si", "8f", 0.0664, 0.1069, 0.7711], ["Si", "8f", 0.1022, 0.4116, 0.1504], ["Si", "8f", 0.237, 0.3758, 0.1795], ["O", "4e", 0, 0.77, 0.25], ["O", "8f", 0.0705, 0.4665, 0.5498], ["O", "8f", 0.0693, 0.1217, 0.1807], ["O", "8f", 0.0864, 0.0064, 0.3789], ["O", "8f", 0.1077, 0.3792, 0.7476], ["O", "8f", 0.1687, 0.322, 0.1355], ["O", "8f", 0.2297, 0.0072, 0.9061], ["O", "8f", 0.2369, 0.4354, 0.7806]], "relaxed_in": "r²SCAN", "before_relaxation": {"source": "a measured one from the Crystallography Open Database", "space_group": "C2/c", "cell": {"a": 23.195, "b": 4.658, "c": 13.613, "beta": 97.57}, "sites": [["Ba", "4a", 0, 0, 0], ["Ba", "8f", 0.1638, 0.4526, 0.4357], ["Si", "8f", 0.0667, 0.1052, 0.771], ["Si", "8f", 0.1022, 0.412, 0.1506], ["Si", "8f", 0.2372, 0.3773, 0.1798], ["O", "4e", 0, 0.7763, 0.25], ["O", "8f", 0.07, 0.4684, 0.5506], ["O", "8f", 0.0708, 0.1181, 0.1804], ["O", "8f", 0.0865, 0.0046, 0.3791], ["O", "8f", 0.1071, 0.3828, 0.7486], ["O", "8f", 0.169, 0.3252, 0.1357], ["O", "8f", 0.2295, 0.01, 0.9053], ["O", "8f", 0.238, 0.4366, 0.7817]]}}, "notes_on_the_results": {"notes": ["Through its 8 O, Ba1 shares edges with 6 Ba and 2 Si, and corners with 6 Si. Through its 9 O, Ba2 shares edges with 6 Ba and 4 Si, and corners with 4 Si. Through its 4 O, Si1 shares an edge with 1 Ba, and corners with 3 Ba and 3 Si (Si–O–Si 129 to 143°). Through their 4 O, Si2 and Si3 each share edges with 2 Ba, and corners with 2 Ba and 3 Si (Si–O–Si 129 to 143°).", "Another structure of this formula, a measured one (COD 9000082) in space group Pnma, lies 5 meV per atom below the crystal, which counts as a tie, and has nearly the same volume.", "The relaxed crystal is itself among the listed phases, one from the Materials Project, and the Materials Project or the COD lists a sample in its space group.", "No moments survive from a start with parallel spins.", "The band gap is direct, at Γ."]}, "run_times": {"relaxation_and_ground_state": ["The learned potential PET-MAD, first guess at the structure, which DFT may not use (48 atoms): 19 s on 4 vCPUs (AMD EPYC).", "r²SCAN single point (48 atoms, 15 k-points, spin-polarised): 28 s on 4 vCPUs (Intel Xeon 6975P-C).", "r²SCAN single point (48 atoms, 60 k-points): 25 s on 16 vCPUs (Intel Xeon).", "r²SCAN relaxation (48 atoms, 15 k-points, 6 steps): 97 s on 4 vCPUs (AMD EPYC 7R13).", "r²SCAN single point with band energies, 2 runs (48 atoms, 15 k-points): 49 s (bands at 5 k-points) and 72 s (bands at 59 k-points) on 4 vCPUs.", "Together these used 24 vCPU-minutes."]}}